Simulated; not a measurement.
{"formula": "Ga3AsTeSe2", "space_group": "Cm", "property": "effective masses", "method": {"name": "r²SCAN+rVV10 without spin–orbit coupling or phonons, as the bare bands' conductivity masses, averaged over each edge's carriers at 300 K", "program": "The DFT code and BoltzTraP2 26.3.1"}, "notes": ["A carrier's mass is the harmonic mean over directions.", "The distance to the next band is the least at one k-point, among the states within 0.1 eV of the edge.", "Spin–orbit coupling on its heavy atoms can change the masses markedly."], "caution": "Some of these results are doubtful; see the notes after them.", "structure": {"cell": {"a": 13.237, "b": 3.976, "c": 6.844, "beta": 98.49}, "sites": [["Ga", "2a", 0, 0, 0], ["Ga", "2a", 0.2351, 0, 0.7787], ["Ga", "2a", 0.4878, 0, 0.5057], ["As", "2a", 0.4241, 0, 0.8233], ["Te", "2a", 0.6863, 0, 0.53], ["Se", "2a", 0.1786, 0, 0.0853], ["Se", "2a", 0.9208, 0, 0.3093]], "relaxed_in": "r²SCAN+rVV10", "starting_structure": "a calculated one, made by putting other elements into a structure from the Materials Project or the Crystallography Open Database and relaxing it with the learned potential PET-OMat"}, "values": {"electron_mass_mₑ": 0.12, "electron_masses_by_direction_mₑ": {"along b": 0.1, "along c": 0.11, "normal to the bc plane": 0.19}, "electron_density_of_states_mass_mₑ": 0.12, "effective_density_of_conduction_states_at_300_K_per_cm3": 1e+18, "conduction_bottom_at": "Γ", "distance_to_the_next_conduction_band_eV": 1.34, "hole_mass_mₑ": 0.47, "hole_masses_by_direction_mₑ": {"along b": 0.19, "at 11° from the normal to the ab plane": 0.85, "at 11° from a": 7.5}, "hole_density_of_states_mass_mₑ": 1.0, "effective_density_of_valence_states_at_300_K_per_cm3": 2.5e+19, "valence_top_at": "Γ", "distance_to_the_next_valence_band_eV": 0.44}, "ground_state": {"method": "r²SCAN+rVV10", "program": "dft", "energy_above_hull_meV_per_atom": 27, "magnetic_order": "none"}, "notes_on_the_results": {"notes": ["The gap of these bands, 0.45 eV, is well under HSE06's with spin–orbit coupling, 0.84, so a light band's mass is probably too light.", "The remaining notes are on the crystal's structure and ground state.", "In r²SCAN+rVV10, a gap as narrow as this crystal's is often half the real one, or less."], "on_the_method": {"known_error": "These bands' gap is far from HSE06's, which our tests don't cover, and a light band's mass can then be off by a factor of two or more."}}, "run_times": {"this_property": ["r²SCAN+rVV10 single point with band energies, 5 runs (7 atoms, 128 k-points): from 9 s (bands at 91 k-points) to 16 s (bands at 320 k-points) on 16 vCPUs (AMD EPYC), summing to 65 s.", "BoltzTraP2, band interpolation and Boltzmann transport (7 atoms, 2 bands, 540 irreducible k-points): 6 s on 4 vCPUs (Intel Xeon).", "Together these used 18 vCPU-minutes."]}}